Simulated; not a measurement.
{"formula": "CsKCl2F2", "space_group": "I4mm", "property": "spin–orbit splittings at the band edges", "method": {"name": "r²SCAN with spin–orbit coupling", "program": "dft", "known_error": "In our tests on 11 semiconductors with no atom heavier than tellurium, r²SCAN's split-off energies were typically 5% under the measured ones (in Carrier and Wei, arXiv:cond-mat/0403409), while its gaps are usually too narrow, and its spin splittings have had only one test against measurement (Sakano et al., arXiv:1205.3005)."}, "notes": ["The bands, and so the gap, were made self-consistent with spin–orbit coupling, with no atom moved.", "Coordinates of k are in the reciprocal axes of the conventional cell.", "The remaining notes are on the crystal's structure and ground state.", "The gap of a halide in r²SCAN is typically 25 to 35% too narrow, by our tests."], "values": {"r²SCAN_gap_without_the_coupling_eV": 3.21, "r²SCAN_gap_with_the_coupling_eV": 3.15, "valence_top_at": "near k = (0.5, 0.5, 0.08)", "conduction_bottom_at": "zone-boundary point k = (0, 0, 1)", "valence_spin_splitting_meV": 0, "valence_spin_splitting_coefficient_α_eV_Å": "under 0.05", "conduction_spin_splitting_meV": 0, "conduction_spin_splitting_coefficient_α_eV_Å": "under 0.05"}, "structure": {"cell": {"a": 4.015, "c": 19.171}, "sites": [["Cs", "2a", 0, 0, 0], ["K", "2a", 0, 0, 0.3359], ["Cl", "2a", 0, 0, 0.6184], ["Cl", "2a", 0, 0, 0.728], ["F", "2a", 0, 0, 0.4669], ["F", "2a", 0, 0, 0.8422]], "relaxed_in": "r²SCAN", "starting_structure": "a calculated one from the Open Quantum Materials Database"}, "ground_state": {"method": "r²SCAN", "program": "dft", "energy_above_hull_meV_per_atom": 23, "magnetic_order": "none"}, "notes_on_the_results": {"notes": ["Without the coupling, neither edge is a threefold level that lies clear of the other bands, so no split-off energy is given.", "Spins at the valence edge: the band's two branches lie within 1 meV of each other. Near the zone-boundary point k = (0.5, 0.5, 0) they have no splitting that is linear in k, or one with a coefficient under 0.05 eV Å. The fit gives about 0.044, which is too small to be resolved here.", "Spins at the conduction edge: the band's two branches lie within 1 meV of each other. Near the zone-boundary point k = (0, 0, 1) they have no splitting that is linear in k, or one with a coefficient under 0.05 eV Å. The fit gives about 0.005, which is too small to be resolved here."]}, "run_times": {"this_property": ["r²SCAN+SOC single point with band energies (6 atoms, 64 k-points, with a search for the band edges over many further k-points): 21 s on 16 vCPUs (Intel Xeon)."]}}